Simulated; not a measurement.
{"formula": "SnF2", "space_group": "P4_12_12", "property": "Bader charges", "method": {"name": "r²SCAN, with Bader's analysis of the density", "program": "our DFT code", "known_error": "In our tests on over 100 crystals, our DFT code's and VASP's mean charges of an element differed by 0.01 e in the median, and by about 0.3 e at most, in perchlorates, where our DFT code's match a calculation with all the electrons."}, "notes": ["A Bader charge is not an oxidation state: in a salt it's usually smaller, and in an alloy it also counts how the atoms share the space.", "Our own script averages the atoms' charges, and gives any maximum of the density on a bond between two like atoms of a non-metal or metalloid to those atoms.", "The values leave out spin–orbit coupling.", "The remaining notes are on the crystal's structure and ground state.", "A real form can lie above another if it is made at high pressure or temperature. DFT can also misrank two forms, as r²SCAN puts rutile above anatase, and hcp Co above bcc.", "The gap of a halide in r²SCAN is typically 25 to 35% too narrow, by our tests."], "structure": {"cell": {"a": 5.056, "c": 8.594}, "sites": [["Sn", "4a", 0.0024, 0.0024, 0], ["F", "8b", 0.1349, 0.2789, 0.6569]], "relaxed_in": "r²SCAN", "starting_structure": "a calculated one from the Materials Project"}, "values": {"mean_charges_e": {"Sn": 1.61, "F": -0.8}, "mean_basin_volumes_Å3": {"Sn": 23.7, "F": 15.6}}, "ground_state": {"method": "r²SCAN", "program": "our DFT code", "energy_above_hull_meV_per_atom": 8, "magnetic_order": "none"}, "notes_on_the_results": {"notes": ["The remaining notes are on the crystal's structure and ground state.", "The crystal lies 8 meV per atom above another structure of this formula, one from our own calculations in space group Pbcn."]}, "run_times": {"this_property": ["Our DFT code, r²SCAN single point with Bader charges (12 atoms, 192 k-points): 15 s on 4 vCPUs (AMD EPYC)."]}}